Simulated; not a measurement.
{"formula": "Ba2NH", "space_group": "R-3m", "property": "point defect", "of": {"defect": "interstitial H"}, "method": {"name": "DD-RSH-CAM supercell at one k-point, with the atoms held where r²SCAN left them after a search in PBEsol, and corrected for its size", "program": "VASP 6.6.1, with our DFT code for the band gap and the permittivities, and pydefect 0.10.1 for the correction", "known_error": "Hydrogen's levels were 0.13 eV from measured ones on average in eight semiconductors."}, "notes": ["Charges from +1 to −1 were calculated, in a supercell of 48 atoms whose images lie 10.8 Å apart. There, at one mean-value k-point, away from Γ, VASP relaxed twelve defect structures with PBEsol, and then, with r²SCAN, the best at each charge that the defect held. A relaxation stops, often at its first step in the second functional, once it is predicted to gain under 4 meV more in the first or 8 meV in the second, and that gain is counted. One that runs out of steps may have up to 50 meV left. The size correction (after Kumagai and Oba) uses a static permittivity of 15 to 105 by axis.", "Only its likeliest places were calculated, so a lower one may have been missed. Only the nearest neighbours are listed, so longer bonds may be left out.", "The remaining notes are on the crystal's structure and ground state.", "A real form can lie above another if it is made at high pressure or temperature. DFT can also misrank two forms, as r²SCAN puts rutile above anatase, and hcp Co above bcc.", "The gap in r²SCAN is typically 20 to 30% too narrow, by our tests."], "values": {"host_band_gap_eV": 2.41, "stable_charges": [1, -1], "transition_levels": [{"charges": "+1/-1", "above_valence_band_eV": 2.1, "below_conduction_band_eV": 0.32}]}, "structure": {"cell": {"a": 4.008, "c": 20.714}, "sites": [["Ba", "6c", 0, 0, 0.2609], ["N", "3a", 0, 0, 0], ["H", "3b", 0, 0, 0.5]], "relaxed_in": "r²SCAN", "starting_structure": "a measured one from the Crystallography Open Database"}, "ground_state": {"method": "r²SCAN", "program": "our DFT code", "energy_above_hull_meV_per_atom": 13, "magnetic_order": "none"}, "notes_on_the_results": {"notes": ["VASP then ran DD-RSH-CAM on two of the defect's structures and on the perfect cell, with the atoms held. Those are the states that were stable in r²SCAN or might become so, and the hybrid hasn't tested any other charge. The valence-band top is the perfect cell's highest level, moved by r²SCAN's step from its k-point to the true top, and the gap of 2.4 eV is DD-RSH-CAM's by our DFT code. DD-RSH-CAM's share of exact exchange falls from 100% at short range to 17% at long range, which is the inverse of the crystal's electronic permittivity, and is half way between at 0.4 Å.", "As the Fermi level rises through the gap, the defect's charge goes from +1 to −1. (+1/−1) lies 2.10 eV above the valence-band top and 0.32 eV below the conduction-band bottom. It takes more than one electron at once (negative U), and there the charge 0 lies 0.31 eV higher by a hydrogen-like estimate.", "Counting from the valence-band top, the study from r²SCAN's energies, in HSE06's gap of 2.0 eV, has (+1/−1) at 1.68 eV. That puts (+1/−1) 0.31 eV below HSE06's conduction-band bottom.", "At a charge of −1, it has 4 Ba at 2.54 Å, 3 H at 2.71 Å and 1 N at 2.98 Å. At a charge of +1, it has 1 N at 1.04 Å.", "The remaining notes are on the crystal's structure and ground state.", "The crystal lies 13 meV per atom above another structure of this formula, one from OQMD in space group P-3m1."]}, "run_times": {"this_property": ["Our DFT code, r²SCAN DFPT permittivity and Born charges with their ground state (4 atoms, 196 k-points, further k-points of its own for the field's response): 17 s on 4 vCPUs (AMD EPYC).", "Our DFT code, RPA@r²SCAN dielectric matrix at one q-point with its ground state (4 atoms, 4 k-points, 862 empty bands, 150 eV screening cutoff): 9 s on 4 vCPUs (Intel Xeon).", "Our DFT code, DD-RSH-CAM single point (4 atoms, 196 k-points): 27 s on 16 vCPUs (Intel Xeon).", "Our DFT code, DD-RSH-CAM's screened stand-in single point with band energies (4 atoms, 196 k-points, bands at 5 k-points): 40 s on 16 vCPUs (Intel Xeon).", "Our DFT code, r²SCAN single point, 2 runs (4 atoms): 6 s (108 k-points) and 7 s (400 k-points) on 4 vCPUs (AMD EPYC).", "Our DFT code, HSE06 single point with band energies (4 atoms, 196 k-points, bands at 5 k-points): 43 s on 16 vCPUs (AMD EPYC).", "Our DFT code, r²SCAN single point with band energies (4 atoms, 196 k-points, bands at 4 k-points): 6 s on 4 vCPUs (AMD EPYC).", "Our DFT code, r²SCAN DFPT Γ-point phonons, permittivity and Born charges with their ground state (4 atoms, 196 k-points, further k-points of its own for the field's response): 27 s on 4 vCPUs (AMD EPYC).", "Our DFT code, r²SCAN DFPT Γ-point phonons with their ground state (4 atoms, 784 k-points): 12 s on 16 vCPUs (AMD EPYC).", "pydefect, finite-size charge corrections, 14 runs: 2 to 3 s each on 4 vCPUs (AMD EPYC), summing to 30 s.", "Its runs, timed or not, include those on the perfect crystal, and the semilocal search for the defect's structures."]}}